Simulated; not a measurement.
{"formula": "NiFeTeO6", "space_group": "P4_2nm", "property": "refractive index and optical absorption", "method": {"name": "r²SCAN+U by independent particles, moved to HSE06's gap, without excitons, local fields, phonons or spin–orbit coupling", "program": "dft", "known_error": "We have no test on magnets, and in our tests on 54 other crystals with direct gaps over 1.2 eV, it missed the refractive index measured below the gap by 3% on average."}, "notes": ["HSE06 can hold up moments and open a false gap in a compound that is really a metal, as many with one d electron or a mixed valence are.", "The onsets share the error of HSE06's gap. In our tests on 44 magnetic insulators of 3d metals, HSE06 missed the measured gap, mostly an edge of absorption, by 0.7 eV on average, and was usually too wide.", "The remaining notes are on the crystal's structure and ground state.", "In our tests on oxides, the gap in r²SCAN with a U missed measured ones by 0.5 eV on average, and was about as often too wide as too narrow.", "r²SCAN+U can choose the wrong magnetic order, or give one to a crystal that really has none."], "caution": "Some of these results are doubtful; see the notes after them.", "structure": {"cell": {"a": 4.607, "c": 8.942}, "sites": [["Ni", "2a", 0, 0, 0], ["Fe", "2a", 0, 0, 0.3323], ["Te", "2a", 0, 0, 0.665], ["O", "4c", 0.1914, 0.1914, 0.5043], ["O", "4c", 0.1893, 0.1893, 0.8325], ["O", "4c", 0.1991, 0.1991, 0.1667]], "relaxed_in": "r²SCAN+U (U = 2.4 eV on Ni and 2.5 eV on Fe)", "starting_structure": "a calculated one from the Alexandria database"}, "values": {"refractive_index_at_long_wavelengths": 2.93, "electronic_permittivity": 8.62, "refractive_index_at_589_nm": 0.9, "refractive_index_at_589_nm_by_polarisation": {"across c": 1.07, "along c": 0.55}, "birefringence_at_long_wavelengths": 0.394, "birefringence_at_589_nm": 0.521, "abbe_number": null, "onset_of_direct_absorption_at_1_per_μm_eV": 1.5, "onset_above_band_gap_eV": 0.05, "onset_of_direct_absorption_at_10_per_μm_eV": 1.6, "direct_absorption_at_589_nm_per_μm": 49, "efficiency_of_an_ideal_solar_cell_0.5_μm_thick_by_direct_absorption_percent": 30.6}, "ground_state": {"method": "r²SCAN+U", "program": "dft", "energy_above_hull_meV_per_atom": 49, "magnetic_order": "antiferromagnetic", "kind_of_order_is_decided_in_this_method": false}, "notes_on_the_results": {"notes": ["Every transition is moved up by 1.11 eV, which makes the least direct gap 1.50 eV, as in HSE06. The band gap in HSE06 is 1.45 eV, and without phonons nothing is absorbed between the two.", "The transition across r²SCAN+U's least direct gap is forbidden or nearly so: its Kane energy 2|p|²/m is under 0.01 eV. No transition at that point up to 3.0 eV higher has a mean Kane energy of 1 eV.", "The polarisations' onsets lie close together: their spread, from where one reaches 1 per μm to where all do, is 0.04 eV.", "Up to 9 eV, the mean ε₂, smoothed, has peaks of 22 at 1.9 eV, 4.5 at 4.9 eV, 3.9 at 6.1 eV and 3.7 at 7.0 eV.", "Light of 589 nm lies above the direct gap, so the index there is the real part of a complex one, which we haven't tested and which can change fast with the wavelength. The mean index doesn't rise from 656 nm to 486, where it is 3.38 and 2.20, so it has no Abbe number.", "The mean indices, the absorption, its onsets and the efficiency are from n and k averaged over the three principal polarisations, whose permittivities are the eigenvalues of the complex tensor. The electronic permittivity is the mean of those eigenvalues in the static limit, and so needn't be the mean index squared. At 589 nm the three polarisations have indices of 0.55, 1.07 and 1.07, and coefficients 4πk/λ of 73, 37 and 37 per μm. Where the polarisations differ much, a real film or powder can be far from their mean, depending on its grains' size and orientation. For the first polarisation, ε₁ is negative, and a flat face would reflect 84% of the light, so the coefficient says how fast light dies away inside the crystal, and not how much of a beam is absorbed. Strong transitions at lower photon energies push at least one polarisation's ε₁ near or below zero there. Local fields and those transitions' lifetimes would move and weaken that resonance, so the values at this wavelength are only rough.", "Sunlight (AM1.5G) offers 30.9 mA/cm² above the band gap of 1.45 eV, of which a film 500 nm thick on a mirror, with no reflection at its front, absorbs 28.9 by direct transitions. With only the radiative loss of a perfect absorber with that gap, a film's efficiency would be 30.6%. That is as uncertain as the absorption near the edge.", "The shift exceeds the gap that it corrects, so the strength of the absorption near the edge is uncertain. Where that absorption is strong, the index is uncertain too, even at long wavelengths. In a magnet one shift for all transitions is crude, and those within an ion's own shell, which colour many such crystals, are missing. If p, d or f levels of Te form a band edge, spin–orbit coupling mixes them, which can brighten a weak or forbidden transition, though not one that parity forbids.", "The remaining notes are on the crystal's structure and ground state.", "The ground state's band edges weren't searched for again with spin–orbit coupling, so its gap with that may be too wide."]}, "run_times": {"this_property": ["HSE06 single point with band energies (36 atoms, 32 k-points, bands at 4 k-points, spin-polarised): 93 s on 32 vCPUs (AMD EPYC).", "r²SCAN+U single point with independent-particle optics, 2 runs (36 atoms, 100 k-points, spin-polarised): 59 s (1 k-point for the optics, 81 empty bands) and 29 min (131 empty bands) on 16 vCPUs (AMD EPYC).", "Together these used 8.8 vCPU-hours."]}}